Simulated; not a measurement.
{"formula": "Ti4SiC2", "space_group": "Cmcm", "property": "surface energy and work function", "of": {"face": "(0 0 1)", "terminations": ["TiSi, with Ti at 1.57 Å beneath it as cut", "Ti, with C at 0.50 Å beneath it as cut"]}, "method": {"name": "r²SCAN on a slab", "program": "dft", "known_error": "In our r²SCAN tests, work functions were 0.2 eV too low on average and up to 0.7 (37 faces of 16 crystals), and five elements' mean surface energies within 21% of measurement; compounds' are untested."}, "notes": ["The surface stress is rough: in our test on one face of a metal, it went from 0.8 to 1.9 N/m with the mesh and the thickness.", "The cut breaks 30.7 Ti–Ti (2.91 to 3.25 Å), 18.4 Ti–Si (2.59 to 2.95 Å) and 6.1 Ti–C (2.14 Å) bonds per nm², for the two new faces together.", "The slab's two sides differ, so its energy and stress are their means, and any pair of numbers is in the order of the terminations.", "The slab is bare and stoichiometric. A learned potential (PET-OMat) chose its cut and starting positions, from which r²SCAN relaxed it, with its middle held. A reconstruction may have been missed, and no other thickness was tried."], "structure": {"cell": {"a": 3.14, "b": 10.388, "c": 10.898}, "sites": [["Ti", "4a", 0, 0, 0], ["Ti", "4c", 0, 0.4197, 0.25], ["Ti", "8f", 0, 0.2623, 0.6062], ["Si", "4c", 0, 0.1097, 0.25], ["C", "8f", 0, 0.365, 0.0606]], "relaxed_in": "r²SCAN", "starting_structure": "a calculated one from the Alexandria database", "slab": {"atoms": 14, "thickness_A": 10.9, "surface_cell": {"a": 3.14, "b": 5.43, "gamma": 73.2}}}, "values": {"mean_surface_energy_J_per_m2": 2.31, "work_function_eV": [4.06, 3.04], "mean_tensile_surface_stress_averaged_over_directions_N_per_m": 2.3, "outer_atoms_move_out_from_slab_middle_A": [{"Ti": -0.17, "Si": 0.06}, {"Ti": -0.02}]}, "ground_state": {"method": "r²SCAN", "program": "dft", "energy_above_hull_meV_per_atom": 47, "magnetic_order": "none"}, "run_times": {"this_property": ["The learned potential PET-OMat, first guess at the structure, which DFT may not use (14 atoms): 12 s on 4 vCPUs (AMD EPYC).", "The learned potential PET-OMat, screening and relaxations of candidate slabs, 3 runs (at most 112 atoms): from 39 s (1 face) to 2.9 min (13 faces) on 16 vCPUs, summing to 4.4 min.", "r²SCAN relaxation in a fixed cell (70 atoms, 24 k-points, cell with vacuum, 5 steps): 1.7 min on 16 vCPUs (AMD EPYC).", "r²SCAN single point (70 atoms, 40 k-points, cell with vacuum): 69 s on 16 vCPUs (AMD EPYC).", "r²SCAN single point, 2 runs (14 atoms): 42 s (1,120 k-points) and 51 s (1,080 k-points) on 4 vCPUs.", "r²SCAN relaxation in a fixed cell, 2 runs (cell with vacuum, 5 steps): 24 s (14 atoms, 84 k-points) and 72 s (98 atoms, 16 k-points) on 16 vCPUs (AMD EPYC).", "r²SCAN single point, 3 runs: from 25 s (14 atoms, 180 k-points, cell with vacuum) to 77 s (98 atoms, 30 k-points, cell with vacuum) on 16 vCPUs (AMD EPYC), summing to 2.8 min.", "Together these used 3.2 vCPU-hours.", "These runs were for 3 cuts of its faces together."]}}